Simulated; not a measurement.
{"formula": "BaCuInSe3", "space_group": "Cmcm", "property": "electric field gradients and quadrupole couplings", "method": {"name": "r²SCAN+rVV10", "program": "dft", "known_error": "In our tests on 74 crystals, 83 quadrupole couplings of various elements lay typically 10% from the measured ones, and within 25% four times in five, though small ones can be far off."}, "notes": ["The gradients are for atoms at rest. Vzz is the tensor's principal value of largest size. A coupling is the size of eQVzz/h, for the isotope's tabulated quadrupole moment Q (Stone, IAEA, INDC(NDS)-0833, 2021). A site's number counts its element's sites in the structure's order.", "Spin–orbit coupling is left out, which can move the gradients at and beside In. In our tests it moved some heavy elements' by next to nothing, and Bi's in Bi₂Se₃ by over half.", "The remaining notes are on the crystal's structure and ground state.", "r²SCAN+rVV10 puts Cu's and Ag's filled d levels too high, so such a compound's gap is typically 0.6 to 1.1 eV too narrow, and can close."], "values": {"sites": {"Ba": {"Vzz_1e21_V_per_m2": -1.52, "asymmetry": 0.15, "isotope": "137Ba", "quadrupole_coupling_size_MHz": 8.69, "highest_NQR_line_MHz": 4.36}, "Cu": {"Vzz_1e21_V_per_m2": -1.48, "asymmetry": 0.67, "Vzz_axis": "along c", "isotope": "63Cu", "quadrupole_coupling_size_MHz": 7.89, "highest_NQR_line_MHz": 4.23}, "In": {"Vzz_1e21_V_per_m2": 3.36, "asymmetry": 0.53, "isotope": "115In", "quadrupole_coupling_size_MHz": 62.6, "highest_NQR_line_MHz": 10.2}, "Se1": {"Vzz_1e21_V_per_m2": 11.5, "asymmetry": 0.24}, "Se2": {"Vzz_1e21_V_per_m2": 8.46, "asymmetry": 0.36}}}, "structure": {"cell": {"a": 4.119, "b": 13.464, "c": 10.62}, "sites": [["Ba", "4c", 0, 0.2519, 0.25], ["Cu", "4c", 0, 0.541, 0.25], ["In", "4a", 0, 0, 0], ["Se", "4c", 0, 0.9384, 0.25], ["Se", "8f", 0, 0.3663, 0.5507]], "relaxed_in": "r²SCAN+rVV10", "starting_structure": "a calculated one from the Open Quantum Materials Database"}, "ground_state": {"method": "r²SCAN+rVV10", "program": "dft", "energy_above_hull_meV_per_atom": 48, "magnetic_order": "none"}, "notes_on_the_results": {"notes": ["By Löwdin's projections, Cu's d orbitals hold 9.83 electrons, and dxy + dx²−y² − (dxz + dyz)/2 − dz² is 0.00, with z along the axis of Vzz. These counts move charge from anions to cations, so they compare only between sites with like neighbours, and to about 0.03 electron. A positive imbalance makes Vzz more positive, but uneven p orbitals, which aren't counted, often outweigh it."]}, "run_times": {"this_property": ["r²SCAN+rVV10 single point with electric field gradients (12 atoms, 144 k-points): 32 s on 4 vCPUs (AMD EPYC).", "r²SCAN+rVV10 single point (12 atoms, 144 k-points): 43 s on 4 vCPUs (AMD EPYC).", "Together these used 5.0 vCPU-minutes."]}}